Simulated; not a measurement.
{"formula": "BaPtZn2Ge", "space_group": "I4mm", "property": "optical response and colour of a metal", "method": {"name": "r²SCAN", "program": "dft", "known_error": "In our tests on 21 metals, its reflectance near 633 nm missed the measured one by 4 percentage points in the median, but by 19 to 28 in copper, TiN and AuAl₂, and in an earlier test by 38 in VN."}, "notes": ["The spectrum is that of independent particles, without local fields or spin–orbit coupling. The free electrons' damping isn't calculated, but taken as 0.1 eV. The transitions between bands are smeared by 0.1 eV, and their lifetimes, which would smooth peaks and dips, are left out.", "A reflectance is a flat surface's at normal incidence, and the colour is that of its mirror reflection in daylight. They and ε are means over polarisations. The film is free-standing and has that mean ε, and the sunlight is AM1.5G. The sphere is far smaller than the wavelength, and a value for a range is a mean over photon energy.", "The lowest plasmon is taken as the first energy at which ε₁ rises through zero with an ε₂ under 2, or under 5 if that zero is sharp. The strongest peak of energy loss can lie far higher. Over 8 eV ε₁ often grazes zero, so the plasmon can be many eV wide, and another zero could have counted. Its energy hasn't been tested against measurement."], "structure": {"cell": {"a": 4.476, "c": 10.562}, "sites": [["Ba", "2a", 0, 0, 0], ["Pt", "2a", 0, 0, 0.3783], ["Zn", "4b", 0, 0.5, 0.2501], ["Ge", "2a", 0, 0, 0.6191]], "relaxed_in": "r²SCAN", "starting_structure": "a calculated one from the Open Quantum Materials Database"}, "values": {"unscreened_plasma_energy_of_free_electrons_eV": 4.36, "least_unscreened_plasma_energy_over_polarisations_eV": 4.03, "polarisation_of_plasmon_and_onset": "along c", "lowest_plasmon_eV": 11.7, "interband_onset_eV": null, "reflectance_percent": {"450 nm": 58, "550 nm": 62, "633 nm": 57, "650 nm": 56}, "permittivity_at_633_nm": {"ε1": 1.4, "ε2": 22}, "interband_ε2": {"0.5 eV": 18, "0.75 eV": 29, "1 eV": 27, "1.25 eV": 22, "1.5 eV": 25, "2 eV": 23, "3 eV": 10, "5 eV": 4.7}, "colour_CIELAB": {"L*": 82, "a*": -4, "b*": 2, "C*": 5}, "sunlight_absorbed_by_an_opaque_piece_percent": 42, "daylight_through_a_10_nm_film_percent": 20, "width_of_hyperbolic_range_eV": 0.0, "absorption_of_a_small_sphere_in_water_um2_per_um3": {"400 to 700 nm": 17, "700 to 1350 nm": 4.9}, "mean_interband_ε2_from_800_to_2500_nm": 25}, "ground_state": {"method": "r²SCAN", "program": "dft", "energy_above_hull_meV_per_atom": 76, "magnetic_order": "none"}, "notes_on_the_results": {"notes": ["The free electrons' plasma energy is 4.36 eV (4.0 across c and 4.9 along c). The plasmon is given for light polarised along c, where the crystal conducts best. That polarisation's ε₁ first rises through zero at 1.39 eV, but with an ε₂ of 24 that is too damped to count as a plasmon. The lowest zero that is sharp, or has little loss, is the plasmon at 11.70 eV.", "Up to 8 eV, the mean ε₂ of the transitions between bands has local peaks of 30 at 0.8 eV and 28 at 1.6 eV. For light polarised along c, the ε₂ of the transitions between bands is already over 1 at 0.3 eV, the lowest energy that is looked at, so no onset is given. A clear window, in which it stays under 1 just above the plasmon, is looked for only where the plasmon lies under 5 eV.", "At 633 nm, by axis, ε is 8.2 + 23i across c and −12 + 22i along c. Depending on the polarisation, it reflects 51% across c and 68% along c, a contrast of 16 points by the unrounded values.", "Between 0.5 and 5 eV, a small sphere of it in water absorbs with its most prominent peak at 3.68 eV, where its cross-section for each volume is 51 μm² per μm³ and ε is −3.0 + 7.6i for the polarisation that absorbs most. By 5 eV that cross-section has risen further, to 87. The sphere's plasmon needs ε₁ near −3.5 and a small ε₂.", "From 0.70 eV to 1.38 eV, ε₁ is negative for one polarisation and positive for another, and that is the widest of several such stretches. But to count as hyperbolic it has to be larger in size than ε₂ in both, and no such range is 0.05 eV wide. Within that stretch it comes nearest at 0.86 eV, where ε is 7.9 + 24i across c and −22 + 51i along c."]}, "run_times": {"this_property": ["r²SCAN single point with independent-particle optics (5 atoms, 576 k-points, 76 bands, k·p interpolation between the k-points): 49 s on 4 vCPUs (AMD EPYC)."]}}